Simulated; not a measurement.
{"formula": "MgTi5Pd6", "space_group": "Immm", "property": "relaxed structure and formation energy", "method": {"name": "r²SCAN", "program": "dft", "known_error": "On alloys and other crystals with few anions or none in our tests, it missed measured formation enthalpies by 0.05 eV per atom and volumes by 1.5% on average. Its competing phases and elements may have used any of our builds. Put on one zero, their energies agreed within 0.13 meV per atom in nine of ten, but about one magnetic run in fifty ended in another state."}, "notes": ["A learned potential took the relaxation's first steps, and DFT finished it. No distortion of lower symmetry was looked for, except any that an order of spins or orbitals brings, so the crystal may be unstable against one.", "The hull is built from a list of measured and predicted phases of these elements, in the same method. Most of those were relaxed by a learned potential and then loosely by DFT, which in a few left the potential's cell as it was.", "In our tests the cohesive energies of 22 transition metals missed by 0.4 eV per atom on average, and a compound carries its elements' errors in proportion.", "The states at the Fermi level are averaged over about 0.1 eV.", "A label such as Ti1 counts that element's sites, in the structure's order.", "The formation energy is relative to hcp Mg, ω-Ti (lower in r²SCAN than its usual form) and fcc Pd (ferromagnetic in r²SCAN, unlike the real metal; the moments lower that metal by about 10 meV per Pd atom).", "Our list of phases has no other structure of this formula, so none was compared.", "r²SCAN can give a metal moments that are too large, or that the real one lacks, and can choose the wrong order."], "structure": {"cell": {"a": 4.115, "b": 7.384, "c": 12.249}, "sites": [["Mg", "2a", 0, 0, 0], ["Ti", "2d", 0.5, 0, 0.5], ["Ti", "4i", 0, 0, 0.3435], ["Ti", "4j", 0.5, 0, 0.1805], ["Pd", "4h", 0, 0.2664, 0.5], ["Pd", "8l", 0, 0.2414, 0.168]], "relaxed_in": "r²SCAN", "before_relaxation": {"source": "a calculated one from the Alexandria database", "space_group": "Immm", "cell": {"a": 4.124, "b": 7.446, "c": 12.297}, "sites": [["Mg", "2a", 0, 0, 0], ["Ti", "2d", 0.5, 0, 0.5], ["Ti", "4i", 0, 0, 0.3458], ["Ti", "4j", 0.5, 0, 0.181], ["Pd", "4h", 0, 0.2666, 0.5], ["Pd", "8l", 0, 0.2416, 0.1687]]}}, "values": {"formation_energy_eV_per_atom": -0.551, "energy_above_hull_meV_per_atom": 30, "cohesive_energy_eV_per_atom": 4.7, "band_gap_eV": 0.0, "states_at_fermi_level_per_eV_per_atom": 0.77, "unenhanced_sommerfeld_coefficient_mJ_per_K2_per_mol_of_atoms": 1.83, "density_g_per_cm3": 8.05, "volume_Å3_per_atom": 15.51, "magnetic_order": "antiferromagnetic", "kind_of_order_is_decided_in_this_method": true, "net_moment_μB_per_formula_unit": 0.0, "dimensions_of_bonding": 3, "is_polar": false, "nearest_neighbours_Å": {"Ti–Pd": 2.66, "Mg–Pd": 2.68}, "neighbours": {"Mg": "8 Pd (4 at 2.68 and 4 at 2.72 Å) and 4 Ti at 3.02 Å [cuboctahedron]", "Ti1": "8 Pd (4 at 2.81 and 4 at 2.85 Å) and 4 Ti at 2.81 Å [cuboctahedron]", "Ti2": "8 Pd (2 at 2.75, 2 at 2.79 and 4 at 2.81 Å) and 4 Ti (2 at 2.81 and 2 at 2.87 Å) [cuboctahedron]", "Ti3": "8 Pd (2 at 2.66, 4 at 2.73 and 2 at 2.80 Å), 2 Ti at 2.87 Å and 2 Mg at 3.02 Å [cuboctahedron]", "Pd1": "2 Mg at 2.68 Å, 6 Ti (2 at 2.75, 2 at 2.80 and 2 at 2.85 Å) and 4 Pd at 2.91 Å [cuboctahedron]", "Pd2": "7 Ti at 2.66 to 2.81 Å, 1 Mg at 2.72 Å and 4 Pd (2 at 2.88 and 2 at 2.91 Å) [cuboctahedron]"}, "lowest_mixture_of_other_formulas": [{"formula": "Ti2Pd3", "space_group": "Cmcm", "share_of_atoms": 0.521, "formation_energy_eV_per_atom": -0.616, "structure_is_from": "the Materials Project"}, {"formula": "Ti2Pd", "space_group": "I4/mmm", "share_of_atoms": 0.312, "formation_energy_eV_per_atom": -0.453, "structure_is_from": "the Materials Project"}, {"formula": "MgPd", "space_group": "Pm-3m", "share_of_atoms": 0.167, "formation_energy_eV_per_atom": -0.717, "structure_is_from": "the Materials Project"}], "energy_above_that_mixture_meV_per_atom": 30}, "run_times": {"relaxation_and_ground_state": ["The learned potential PET-MAD, first guess at the structure, which DFT may not use (12 atoms): 13 s on 4 vCPUs (AMD EPYC).", "r²SCAN single point, 2 runs (12 atoms): 16 s (48 k-points, spin-polarised) and 19 s (240 k-points, light settings) on 4 vCPUs (AMD EPYC).", "r²SCAN single point, 30 runs (spin-polarised): from 7 s (12 atoms, 240 k-points, light settings) to 72 s (24 atoms, 120 k-points, light settings) on 16 vCPUs (AMD EPYC), summing to 16 min.", "r²SCAN relaxation, 4 runs (spin-polarised): from 36 s (12 atoms, 225 k-points, 6 steps) to 76 s (12 atoms, 225 k-points, 9 steps) on 16 vCPUs (AMD EPYC), summing to 3.7 min.", "r²SCAN single point (24 atoms, 120 k-points, spin-polarised, light settings): 70 s on 16 vCPUs (AMD EPYC).", "r²SCAN single point with band energies (24 atoms, 240 k-points, bands at 120 k-points, spin-polarised): 81 s on 16 vCPUs (AMD EPYC).", "Together these used 5.9 vCPU-hours."]}}